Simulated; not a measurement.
{"formula": "KNO2", "space_group": "Cm", "property": "pair of antisites", "of": {"defect": "N and O on each other's sites", "charge": 0}, "method": {"name": "r²SCAN supercell, relaxed in a fixed cell", "program": "dft", "known_error": "It wasn't checked against measurement; in our tests larger cells changed it by up to 0.52 eV, and may change it by more where the two atoms aren't neighbours or leave their sites."}, "notes": ["Two nearby atoms of unlike elements, from among N and O, were exchanged in a supercell of 60 atoms that repeats every 10.7 Å, and all atoms were relaxed in the fixed cell.", "Only the neutral defect was calculated, though in a crystal with a gap a charged one may cost less.", "The remaining notes are on the crystal's structure and ground state.", "The gap in r²SCAN is typically 20 to 30% too narrow, by our tests."], "structure": {"cell": {"a": 6.912, "b": 5.713, "c": 4.098, "beta": 116.6}, "sites": [["K", "2a", 0, 0, 0], ["N", "2a", 0.479, 0, 0.4173], ["O", "4b", 0.0757, 0.3143, 0.566]], "relaxed_in": "r²SCAN", "starting_structure": "a calculated one from the Materials Project"}, "values": {"energy_to_exchange_two_nearby_atoms_eV": 3.63}, "ground_state": {"method": "r²SCAN", "program": "dft", "energy_above_hull_meV_per_atom": 16, "magnetic_order": "none"}, "notes_on_the_results": {"notes": ["The pair is N–O (1.26 Å), whose exchange takes 3.63 eV.", "The mean distance to the atoms that were nearest to each site goes from 1.26 to 1.38 Å with O on N's site (1 N and 1 O, which end at 1.17 to 1.58 Å) and from 1.26 to 1.17 Å with N on O's site (1 O).", "The crystal's gap in r²SCAN is 2.99 eV, and the swap leaves 2.0 empty states in it, about 1.9 eV above the valence band.", "A learned potential (PET-OMat) finds the crystal itself ready to distort, which may be its own error, so DFT started from the undistorted crystal. Other minima weren't looked for, and one may be lower. The relaxation kept any symmetry that the pair has, which may be all that stops its atoms from going back."]}, "run_times": {"this_property": ["The learned potential PET-OMat, relaxations of a supercell with an antisite pair (60 atoms, 1 defect position): 1.7 min on 16 vCPUs (AMD EPYC).", "r²SCAN relaxation in a fixed cell, 2 runs (60 atoms, 9 k-points): 23 s (5 steps) and 49 s (12 steps) on 16 vCPUs (AMD EPYC).", "r²SCAN single point, 3 runs (60 atoms): from 21 s (16 k-points) to 2.1 min (9 k-points, spin-polarised) on 16 vCPUs (AMD EPYC), summing to 4.2 min.", "r²SCAN single point, 2 runs (4 atoms): 6 s (135 k-points) and 8 s (240 k-points) on 4 vCPUs (AMD EPYC).", "Together these used 1.9 vCPU-hours.", "Its runs, timed or not, include those on the perfect crystal."]}}